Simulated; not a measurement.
{"formula": "Cu2MnSbO4", "space_group": "P-3m1", "property": "optical response and colour of a metal", "method": {"name": "r²SCAN+U (U = 1.7 eV on Mn)", "program": "dft", "known_error": "In our tests on 21 metals, its reflectance near 633 nm missed the measured one by 4 percentage points in the median, but by 19 to 28 in copper, TiN and AuAl₂, and in an earlier test by 38 in VN."}, "notes": ["The spectrum is that of independent particles, without local fields or spin–orbit coupling. The free electrons' damping isn't calculated, but taken as 0.1 eV. The transitions between bands are smeared by 0.1 eV, and their lifetimes, which would smooth peaks and dips, are left out.", "A reflectance is a flat surface's at normal incidence, and the colour is that of its mirror reflection in daylight. They and ε are means over polarisations. The film is free-standing and has that mean ε, and the sunlight is AM1.5G. The sphere is far smaller than the wavelength, and a value for a range is a mean over photon energy. The dip is the lowest clear local minimum from 390 to 750 nm, and its place is only rough.", "r²SCAN+U puts the filled d bands of Cu too high, so any transitions from them begin too low, in a true metal by some tenths of an eV. These are the figures of the magnetic order that is given, and can change much with that order. The plasma energy and colour can be far off if the moments are false.", "The lowest plasmon is taken as the first energy at which ε₁ rises through zero with an ε₂ under 2, or under 5 if that zero is sharp.", "The remaining notes are on the crystal's structure and ground state.", "r²SCAN+U can choose the wrong magnetic order, or give one to a crystal that really has none."], "caution": "The crystal's structure or ground state is in some doubt; see the notes after the results.", "structure": {"cell": {"a": 3.323, "c": 11.58}, "sites": [["Cu", "2d", "1/3", "2/3", 0.2339], ["Mn", "1a", 0, 0, 0], ["Sb", "1b", 0, 0, 0.5], ["O", "2d", "1/3", "2/3", 0.0796], ["O", "2d", "1/3", "2/3", 0.392]], "relaxed_in": "r²SCAN+U (U = 1.7 eV on Mn)", "starting_structure": "a calculated one from the Alexandria database"}, "values": {"unscreened_plasma_energy_of_free_electrons_eV": 1.41, "least_unscreened_plasma_energy_over_polarisations_eV": 0.45, "polarisation_of_plasmon_and_onset": "across c", "lowest_plasmon_eV": null, "interband_onset_eV": null, "reflectance_percent": {"450 nm": 22, "550 nm": 23, "633 nm": 21, "650 nm": 22}, "permittivity_at_633_nm": {"ε1": 5.9, "ε2": 4.2}, "dip_in_reflectance": {"wavelength_nm": 610, "reflectance_percent": 21}, "interband_ε2": {"0.5 eV": 8.0, "0.75 eV": 3.1, "1 eV": 2.4, "1.25 eV": 4.5, "1.5 eV": 7.4, "2 eV": 4.0, "3 eV": 3.7, "5 eV": 6.2}, "colour_CIELAB": {"L*": 54, "a*": -2, "b*": 0, "C*": 2}, "sunlight_absorbed_by_an_opaque_piece_percent": 74, "daylight_through_a_10_nm_film_percent": 65, "width_of_hyperbolic_range_eV": 0.0, "absorption_of_a_small_sphere_in_water_um2_per_um3": {"400 to 700 nm": 9.7, "700 to 1350 nm": 5.7}, "mean_interband_ε2_from_800_to_2500_nm": 4.4}, "ground_state": {"method": "r²SCAN+U", "program": "dft", "energy_above_hull_meV_per_atom": 335, "magnetic_order": "ferromagnetic", "kind_of_order_is_decided_in_this_method": false}, "notes_on_the_results": {"notes": ["The free electrons' plasma energy is 1.41 eV (1.7 across c and 0.5 along c). The plasmon is given for light polarised across c, where the crystal conducts best. That polarisation's ε₁ first rises through zero at 0.82 eV, but with an ε₂ of 3.8 that is too damped to count as a plasmon. With such a loss a zero counts only if its width is under a fifth of its energy, and this one's width is 0.44 eV. That polarisation has no plasmon up to 23 eV.", "Up to 8 eV, the mean ε₂ of the transitions between bands has local peaks of 8.4 at 1.4 eV and 7.3 at 4.2 eV. For light polarised across c, the ε₂ of the transitions between bands is already over 1 at 0.3 eV, the lowest energy that is looked at, so no onset is given.", "At 633 nm, by axis, ε is 7.7 + 5.6i across c and 2.4 + 1.3i along c. Depending on the polarisation, it reflects 28% across c and 8% along c, a contrast of 21 points by the unrounded values.", "Between 0.5 and 5 eV, a small sphere of it in water absorbs with its most prominent peak at 0.73 eV, where its cross-section for each volume is 9.6 μm² per μm³ and ε is −1.7 + 4.8i for the polarisation that absorbs most. By 5 eV that cross-section has risen further, to 45. The sphere's plasmon needs ε₁ near −3.5 and a small ε₂.", "From 0.3 eV, the lowest energy that is looked at, to 0.81 eV, ε₁ is negative for one polarisation and positive for another, and that is the widest of several such stretches. But to count as hyperbolic it has to be larger in size than ε₂ in both, and no such range is 0.05 eV wide. Within that stretch it comes nearest at 0.56 eV, where ε is −8.7 + 8.8i across c and 9.5 + 0.89i along c.", "The remaining notes are on the crystal's structure and ground state.", "The magnetic order is undecided, since the lowest states are too close to rank with confidence.", "The Mn ions lie on a symmetry axis and, by a rough count from the net moment, may have their d level partly filled. Uniform strains that split it led to no clearly lower state, but no run started from a Jahn–Teller distortion that alternates from ion to ion. So r²SCAN+U could have missed a gap that needs such a distortion, or an order of the orbitals or charges.", "The crystal comes out as a metal with its U, which suits insulators: a U favours moments, and an order of charges or orbitals that would open a gap can be missed."]}, "run_times": {"this_property": ["r²SCAN+U single point with independent-particle optics (8 atoms, 900 k-points, 40 empty bands, spin-polarised): 20 min on 16 vCPUs (AMD EPYC)."]}}